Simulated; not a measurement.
{"title": "A matched pair for the selective deposition of Ru: Ru(EtCp)₂, with SiMe₃(NMe₂) as the inhibitor, on Cu(100) and on SiOCH", "precursor": "Ru(EtCp)₂ [bis(ethylcyclopentadienyl)ruthenium]", "inhibitor": "SiMe₃(NMe₂) [(dimethylamino)trimethylsilane]", "co-reactant": "H₂ [hydrogen]", "series": ["Selective deposition: Ru(EtCp)₂ [bis(ethylcyclopentadienyl)ruthenium], after SiMe₃(NMe₂) [(dimethylamino)trimethylsilane], on two surfaces. The first is each member in turn, and the second is methylated amorphous SiO₂ (a model of SiOCH), with 2.8 Si–CH₃ and 1.4 OH per nm²"], "method": "Plane-wave PAW DFT, on periodic slabs. Learned potentials quenched any glass and proposed the poses and paths, and r²SCAN+rVV10 refined the lowest, so it gives the structures, bond lengths and charges. The other functionals' energies are single points on those structures, with hybrids only where the slab has a gap. A lower pose or path may exist, and only a few sorts of first reaction were searched. On a layer those were up to three sorts at what is left of the surface, and one attack on the inhibitor.", "known_errors": "Such calculations failed our test of whether they predict a measured selectivity. A kinetic rule, which we fixed beforehand, turned their energies into a call of growth on one surface, on the other, or with no selectivity. It was right for 22 of 50 published cases (44%), where always saying “no selectivity” is right for 25. Of the 25 selective cases it got 6 and had 3 backwards, and it called 9 of the other 25 selective. Where all the functionals agreed it was right for 19 of 38. On 24 further cases it got 11, as does that same guess. This tests the slabs, the energies and that rule together, and says nothing of any one energy's accuracy. The simpler comparisons of rates that are given here weren't tested themselves, and neither they nor the methods' agreement should be read as a forecast of whether or where a film grows. Each surface is one small, ideal patch, which is taken to stay as it is. A rate is that of the most reactive site that was found, however scarce, so a face with few such sites can seem as reactive as one with many. Steps, grain boundaries, dirt, later reactions, the precursor's decomposition in the gas and the growth of nuclei are left out, so a ratio of first steps' rates isn't a film's selectivity. This method's transition states missed our check against measurements: r²SCAN+rVV10 put 18 of 19, mostly of small molecules on silicon and metals, lower against the gas than experiments do, and was off by 0.38 eV on average (76% of their mean size, or 3.7 decades in a rate at 250 °C), and rev-vdW-DF2 by 0.30 eV (59%). A second check judged r²SCAN+rVV10's mean errors by pass marks that we fixed beforehand. Its measurements are mostly of small molecules, and its desorptions mostly of weakly bound ones, near 200 K. The 55 free-energy barriers to desorption from metals were 22% off, mostly too high, which passes, but is no better than guessing one value for all (rev-vdW-DF2 was 30% off, mostly too low, and misses). Without Au and Ag r²SCAN+rVV10's error is 32%, which would miss. The 31 on bare oxides and graphite were 18% off, which passes (rev-vdW-DF2 was 29% off, and misses). The 20 prefactors of desorption were 1.5 decades off, mostly too high, which only just passes, but is no better than guessing one value for all. The 16 free-energy barriers to a first reaction on metals were 26% off, mostly too low, which misses (rev-vdW-DF2 was 26% off, mostly too low, and misses). The 14 free-energy barriers to a layer's decomposition on metals were 51% off, mostly too high, which misses, and is no better than guessing one value for all (rev-vdW-DF2 was 50% off, and misses). The worst was four times too high, in a perfect layer that left its fragments no free site, and 3 more layers gave no value. The 10 chances that a precursor reacts at a collision were 4.2 decades off, too high in 8, which misses, and is no better than guessing one value for all (rev-vdW-DF2 was 4.0 decades off, too high in 8, and misses). About half of those references are our estimates from the dose that saturates a face, whereas the calculation is for its best site. The 12 chances that H₂ or CH₄ reacts at a collision with a metal were 1.6 decades off, too high in 12, which passes (rev-vdW-DF2 was 1.0 decades off, too high in 10, and passes). The 43 full layers' densities were 27% off, which misses. On metals the outcome was right for 42 of 43 molecules that react on heating, and 18 of 27 that leave whole, which misses. Another 5 of its slowest cases hadn't ended. No rate was checked for a precursor of Mo, Ru or Hf, on a native oxide, or for any precursor on a layer. The SiOCH slab may not be in its lowest form. ", "definitions": "Energies are electronic ones, in eV, with no zero-point term. A binding energy, a top and a reaction energy count from the surface and the molecule apart, and are negative where they lie lower. A reaction's top is its highest saddle, or what stands in for one, and its products may lie higher still. Its barrier is that top above the whole molecule's bound state, as it's given. No barrier was searched between that state and the gas or a path's start, so the desorption barrier is taken as the binding's size. A reaction's values are those of the site where its path was followed, and its product may lie lower at another. A table of the fastest reaction's rates takes each method's own fastest at each temperature. But on a layer each reaction's way in from the gas was followed too, and gives the top where it's the harder step. A layer's loss counts from the intact layer, with any co-reactant apart. It's that of one of the better-held molecules, so a weaker one may go sooner, and the last ones later. A method that has no value for it is given r²SCAN+rVV10's in the fates. Those and the uptakes are a freshly dosed layer's, before any co-reactant. A star marks what is bound to the surface, and ·H a molecule or ligand that has taken up a hydrogen.", "rates": {"about": "Rates are by transition-state theory, from each named method's energies on r²SCAN+rVV10's structures, with a value for each temperature. The spread is the range of the methods' logarithms. rev-vdW-DF2 and optB88-vdW are close kin, so their agreement shows little. Gases are ideal, with their translation, rigid rotation, symmetry number and spin. Calculated vibrations are r²SCAN+rVV10's harmonic ones, of the whole molecule and of the surface's light atoms that it engages. A small imaginary one counts as real, and any under 50 cm⁻¹ is raised to that. Estimated vibrations come from a rule of ours, which turns a gas's rigid motions into soft vibrations and is fitted to calculated ones, so their prefactors are only typical ones. On 919 calculated states, most of them outside that fit, it misses the free energy's thermal part by 12% on average (about 13-fold in a rate at 280 °C), and by far more with bulky ligands, so it's shifted to match a like calculated state where there is one. For a bulky precursor that is bonded or reacting on an insulator's layer, that shift instead comes from fits of ours to how tightly its structure is held, made on about 4,000 calculated states. With each face left out in turn, they miss those states' thermal part by 5% on average (about threefold in a rate at 250 °C). They're less sure in the most crowded states, and at a top that is no saddle. On a conductor's layer the same fits are used, and are less sure, since they were made on insulators. They're corrected there by half of their mean miss on the clean face, for that precursor or else for others. Every site is taken to cover 0.2 nm², to match the calculated one, to ignore its neighbours and to trap each molecule that strikes it while it's empty. Desorption follows from that by detailed balance. “At once” marks a constant over kT/h, about 10¹³ s⁻¹, where this theory fails and no spread is given. A reaction's rate is how fast an unreacted site is converted for good, if that were its only reaction. A product can fall back until its by-product leaves, or until a further step uses it up, which is assumed to take a second. Only the time that a site spends unreacted is counted, so a rate can exceed that step's. A layer's group that leaves as a molecule counts as lost only once it's in the gas. An H atom that splits off an arriving molecule on a metal is assumed not to return. The rate includes the wait for a molecule, so it can't exceed the collisions, and methods that all reach that limit may still differ on the barrier. Tunnelling, other conformers and a weakly bound molecule's free gliding are left out, so the spread isn't the whole error. These are single steps on an ideal face, and not rates of growth.", "celsius": [150, 250, 350], "pressures_Pa": {"precursor": 10, "inhibitor": 100, "co-reactant": 100}}, "surfaces": {"Cu(100)": {"is": "bare Cu(100)", "work_function_eV": {"r²SCAN+rVV10": 4.66}}, "SiOCH": {"is": "methylated amorphous SiO₂ (a model of SiOCH), with 2.8 Si–CH₃ and 1.4 OH per nm²", "note": "This is one patch of 1.5 nm² of one glass, whose sites differ from each other and from other patches'. It has strained small rings, and hollows about 5 Å deep. Its methyls are all on top, where a real low-k film also has them inside, and often pores.", "slab's_band_edges_from_the_vacuum_eV": {"r²SCAN+rVV10": {"highest_filled": -7.73, "lowest_empty": -1.43}, "HSE06-D3(BJ)": {"highest_filled": -8.57, "lowest_empty": -1.24}}}}, "precursor_on_the_clean_surfaces": {"Cu(100)": {"cell": "1.01 nm², 64 atoms before the gas, 4×4 k-points and 510 eV", "doubts": ["Some of these results are doubtful; see the notes after them."], "whole_molecule": {"held_by": "no bond or hydrogen bond, going by distances", "shortest_distances_Å": {"its C to the face's Cu": 2.49}, "bader_charge_of_the_bound_molecule_e": -0.02, "binding_energy_eV": {"r²SCAN+rVV10": -1.21, "rev-vdW-DF2": -0.87, "optB88-vdW": -1.04, "spread": "0.34 eV (28%)"}, "vibrations": "calculated", "desorption": {"log10_prefactor_per_second_at_250_C": 17.1, "log10_rate_constant_per_second": {"r²SCAN+rVV10": [3.5, 6.1, 7.9], "rev-vdW-DF2": [7.5, 9.4, 10.6], "optB88-vdW": [5.5, 7.8, 9.2], "spread": [4.0, 3.3, 2.7]}}}, "fastest_reaction_by_r²SCAN+rVV10_at_250_C": {"equation": "Ru(EtCp)₂ → C₁₄H₁₇Ru* + H*, by C–H scission", "doubts": ["Some of these results are doubtful; see the notes after them."], "sort": "scission of one of its C–H bonds", "lengths_at_its_top_Å": {"C–H, parting": 1.62}, "bader_charge_of_the_gas's_atoms_at_its_end_e": -0.67, "barrier_eV": {"r²SCAN+rVV10": 1.08, "rev-vdW-DF2": 1.16, "optB88-vdW": 1.17, "spread": "0.09 eV (8%)"}, "top_eV": {"r²SCAN+rVV10": -0.12, "rev-vdW-DF2": 0.29, "optB88-vdW": 0.13, "spread": "0.41 eV (342%)"}, "reaction_energy_eV": {"r²SCAN+rVV10": -1.18, "rev-vdW-DF2": -0.58, "optB88-vdW": -0.71, "spread": "0.60 eV (51%)"}, "vibrations": "calculated", "log10_prefactor_per_second_at_250_C": 12.5, "notes_on_the_results": {"doubts": ["By r²SCAN+rVV10 at 250 °C its H could return within a second, so its rate holds only if that H is carried off."]}}, "log10_rate_of_the_fastest_reaction_per_site_per_second": {"r²SCAN+rVV10": [1.6, 1.8, 1.4], "rev-vdW-DF2": [-2.5, -2.2, -1.9], "optB88-vdW": [-0.6, -0.6, -0.6], "spread": [4.1, 4.0, 3.3]}, "other_reactions": [{"equation": "Ru(EtCp)₂ → Ru(EtCp)* + EtCp*", "doubts": ["Some of these results are doubtful; see the notes after them."], "r²SCAN+rVV10": {"reaction_energy_eV": -1.81}, "notes_on_the_results": {"doubts": ["Its reaction energy is that of a lower form of the product, to which no way was calculated."]}}], "notes_on_the_results": {"doubts": ["The bound molecule comes within 2.6 Å of its periodic image, so its energy includes that contact."]}}, "SiOCH": {"cell": "1.45 nm², 109 atoms before the gas, 1×1 k-points and 540 eV", "whole_molecule": {"held_by": "no bond or hydrogen bond, going by distances", "shortest_distances_Å": {"its C to the face's H": 2.1}, "bader_charge_of_the_bound_molecule_e": 0.03, "binding_energy_eV": {"r²SCAN+rVV10": -0.84, "rev-vdW-DF2": -0.77, "optB88-vdW": -1.1, "HSE06-D3(BJ)": -0.97, "ωB97M-V": -0.9, "spread": "0.33 eV (39%)"}, "vibrations": "calculated", "desorption": {"log10_prefactor_per_second_at_250_C": 17.3, "log10_rate_constant_per_second": {"r²SCAN+rVV10": [8.6, 10.3, 11.4], "rev-vdW-DF2": [9.3, 10.9, 11.9], "optB88-vdW": [5.5, 7.8, 9.3], "HSE06-D3(BJ)": [7.0, 9.0, 10.3], "ωB97M-V": [7.8, 9.6, 10.8], "spread": [3.8, 3.1, 2.6]}}}, "fastest_reaction_by_r²SCAN+rVV10_at_250_C": {"equation": "O–H* + Ru(EtCp)₂ → O–Ru(EtCp)* + EtCpH", "doubts": ["Some of these results are doubtful; see the notes after them."], "sort": "exchange of its EtCp with the face's O–H", "lengths_at_its_top_Å": {"O–H, parting": 1.24, "H–C, forming": 1.35, "Ru–O, forming": 2.17}, "barrier_eV": {"r²SCAN+rVV10": 2.02, "rev-vdW-DF2": 1.98, "optB88-vdW": 1.91, "HSE06-D3(BJ)": 2.21, "ωB97M-V": 2.35, "spread": "0.44 eV (22%)"}, "top_eV": {"r²SCAN+rVV10": 1.18, "rev-vdW-DF2": 1.2, "optB88-vdW": 0.81, "HSE06-D3(BJ)": 1.24, "ωB97M-V": 1.44, "spread": "0.63 eV (53%)"}, "reaction_energy_with_the_by_product_in_the_gas_eV": {"r²SCAN+rVV10": 1.98, "rev-vdW-DF2": 1.89, "optB88-vdW": 1.57, "HSE06-D3(BJ)": 1.96, "ωB97M-V": 2.02, "spread": "0.45 eV (23%)"}, "desorption_barrier_of_the_by_product_eV": {"r²SCAN+rVV10": 1.73, "rev-vdW-DF2": 1.62, "optB88-vdW": 1.71, "HSE06-D3(BJ)": 1.57, "ωB97M-V": 1.57, "spread": "0.16 eV (9%)"}, "vibrations": "calculated", "log10_prefactor_per_second_at_250_C": 12.2, "notes_on_the_results": {"doubts": ["A stretch of its way has no located saddle, and a higher one may lie there."]}}, "log10_rate_of_the_fastest_reaction_per_site_per_second": {"r²SCAN+rVV10": [-18.6, -14.5, -11.5], "rev-vdW-DF2": [-17.8, -13.6, -10.9], "optB88-vdW": [-13.9, -10.6, -8.3], "HSE06-D3(BJ)": [-18.7, -14.3, -11.4], "ωB97M-V": [-19.5, -15.1, -12.5], "spread": [5.6, 4.5, 4.2]}}}, "inhibitor_on_the_clean_surfaces": {"Cu(100)": {"cell": "1.01 nm², 64 atoms before the gas, 4×4 k-points and 510 eV", "whole_molecule": {"held_by": "1 bond between its N and the face's Cu", "shortest_distances_Å": {"its N to the face's Cu": 2.26}, "its_most_stretched_bond": "Si–N, by 4%", "bader_charge_of_the_bound_molecule_e": -0.02, "binding_energy_eV": {"r²SCAN+rVV10": -1.08, "rev-vdW-DF2": -0.77, "optB88-vdW": -0.9, "spread": "0.31 eV (29%)"}, "vibrations": "calculated", "desorption": {"log10_prefactor_per_second_at_250_C": 17.9, "log10_rate_constant_per_second": {"r²SCAN+rVV10": [5.8, 8.1, 9.7], "rev-vdW-DF2": [9.6, 11.2, 12.2], "optB88-vdW": [8.0, 9.9, 11.2], "spread": [3.8, 3.1, 2.5]}}}, "fastest_reaction_by_r²SCAN+rVV10_at_250_C": {"equation": "SiMe₃(NMe₂) → C₅H₁₄NSi* + H*, by C–H scission", "doubts": ["Some of these results are doubtful; see the notes after them."], "sort": "scission of one of its C–H bonds", "lengths_at_its_top_Å": {"C–H, parting": 1.65}, "bader_charge_of_the_gas's_atoms_at_its_end_e": -0.69, "barrier_eV": {"r²SCAN+rVV10": 1.14, "rev-vdW-DF2": 1.23, "optB88-vdW": 1.34, "spread": "0.20 eV (18%)"}, "top_eV": {"r²SCAN+rVV10": 0.06, "rev-vdW-DF2": 0.46, "optB88-vdW": 0.44, "spread": "0.40 eV"}, "reaction_energy_eV": {"r²SCAN+rVV10": -0.87, "rev-vdW-DF2": -0.3, "optB88-vdW": -0.31, "spread": "0.57 eV (66%)"}, "vibrations": "calculated", "log10_prefactor_per_second_at_250_C": 12.2, "notes_on_the_results": {"doubts": ["By r²SCAN+rVV10 at 250 °C its H could return within a second, so its rate holds only if that H is carried off."]}}, "log10_rate_of_the_fastest_reaction_per_site_per_second": {"r²SCAN+rVV10": [-0.2, -0.2, -0.2], "rev-vdW-DF2": [-4.9, -4.1, -3.5], "optB88-vdW": [-4.6, -3.8, -3.3], "spread": [4.7, 3.9, 3.3]}, "other_reactions": [{"equation": "SiMe₃(NMe₂) → SiMe₃* + NMe₂*", "doubts": ["Some of these results are doubtful; see the notes after them."], "r²SCAN+rVV10": {"reaction_energy_eV": -0.81}, "notes_on_the_results": {"doubts": ["Another proposed path, which might be lower, came to nothing in DFT."]}}]}, "SiOCH": {"cell": "1.45 nm², 109 atoms before the gas, 1×1 k-points and 540 eV", "whole_molecule": {"held_by": "1 hydrogen bond between its N and the face's H", "shortest_distances_Å": {"its N to the face's H": 1.68}, "bader_charge_of_the_bound_molecule_e": 0.08, "binding_energy_eV": {"r²SCAN+rVV10": -0.84, "rev-vdW-DF2": -0.79, "optB88-vdW": -0.98, "HSE06-D3(BJ)": -0.88, "ωB97M-V": -0.82, "spread": "0.19 eV (23%)"}, "vibrations": "calculated", "desorption": {"log10_prefactor_per_second_at_250_C": 18.2, "log10_rate_constant_per_second": {"r²SCAN+rVV10": [9.3, 11.0, 12.2], "rev-vdW-DF2": [9.9, 11.5, 12.6], "optB88-vdW": [7.6, 9.7, 11.0], "HSE06-D3(BJ)": [8.8, 10.6, 11.8], "ωB97M-V": [9.5, 11.2, 12.3], "spread": [2.3, 1.8, 1.6]}}}, "fastest_reaction_by_r²SCAN+rVV10_at_250_C": {"equation": "O–H* + SiMe₃(NMe₂) → O–SiMe₃* + HNMe₂", "sort": "exchange of its NMe₂ with the face's O–H", "lengths_at_its_top_Å": {"O–H, parting": 1.65, "H–N, forming": 1.05, "Si–O, forming": 2.31}, "barrier_eV": {"r²SCAN+rVV10": 0.56, "rev-vdW-DF2": 0.52, "optB88-vdW": 0.49, "HSE06-D3(BJ)": 0.58, "ωB97M-V": 0.5, "spread": "0.09 eV (16%)"}, "top_eV": {"r²SCAN+rVV10": -0.28, "rev-vdW-DF2": -0.27, "optB88-vdW": -0.49, "HSE06-D3(BJ)": -0.3, "ωB97M-V": -0.32, "spread": "0.22 eV (79%)"}, "reaction_energy_with_the_by_product_in_the_gas_eV": {"r²SCAN+rVV10": -1.0, "rev-vdW-DF2": -0.93, "optB88-vdW": -1.06, "HSE06-D3(BJ)": -1.07, "ωB97M-V": -1.02, "spread": "0.14 eV (14%)"}, "desorption_barrier_of_the_by_product_eV": {"r²SCAN+rVV10": 0.41, "rev-vdW-DF2": 0.4, "optB88-vdW": 0.57, "HSE06-D3(BJ)": 0.46, "ωB97M-V": 0.45, "spread": "0.17 eV (41%)"}, "vibrations": "calculated", "log10_prefactor_per_second_at_250_C": 11.9}, "log10_rate_of_the_fastest_reaction_per_site_per_second": {"r²SCAN+rVV10": [0.6, 0.3, 0.0], "rev-vdW-DF2": [0.5, 0.2, 0.0], "optB88-vdW": [3.0, 2.2, 1.7], "HSE06-D3(BJ)": [0.8, 0.4, 0.2], "ωB97M-V": [1.1, 0.6, 0.4], "spread": [2.5, 2.0, 1.7]}}}, "inhibitor_layers": {"Cu(100)": {"form": "a layer of SiC₅H₁₄N from SiMe₃(NMe₂), held by C–Cu and N–Cu bonds (SiMe₃(NMe₂) → SiC₅H₁₄N* + ½ H₂)", "doubts": ["Some of these results are doubtful; see the notes after them."], "molecules_in_the_cell": 2, "molecules_per_nm2": 2.0, "height_Å": 5.5, "bonds_to_the_face": {"C–Cu": {"for_each_molecule": 1.5, "mean_Å": 2.1}, "N–Cu": {"for_each_molecule": 1.0, "mean_Å": 2.19}}, "share_of_the_face_hidden_from_above": 0.82, "widest_opening_from_above_Å": 2.3, "widest_opening_with_one_missing_Å": 6.1, "energy_of_adding_the_first_eV": {"rev-vdW-DF2": -0.16, "optB88-vdW": -0.24}, "loss_by_heat": {"equation": "C₅H₁₄NSi* → CH₂* + C₄H₁₂NSi*", "doubts": ["Only the scission of one of each molecule's Si–C bonds was searched. Its other bonds may part far sooner.", "Some of these results are doubtful; see the notes after them."], "top_eV": {"r²SCAN+rVV10": 0.97, "rev-vdW-DF2": 0.99, "optB88-vdW": 1.08, "spread": "0.11 eV (11%)"}, "reaction_energy_eV": {"r²SCAN+rVV10": 0.93, "rev-vdW-DF2": 1.0, "optB88-vdW": 1.11, "spread": "0.18 eV (19%)"}, "vibrations": "estimated", "log10_rate_of_crossing_its_top_per_molecule_per_second": {"r²SCAN+rVV10": [1.4, 3.7, 5.3], "rev-vdW-DF2": [1.0, 3.4, 5.0], "optB88-vdW": [-0.3, 2.3, 4.1], "spread": [1.7, 1.4, 1.2]}, "notes_on_the_results": {"doubts": ["By r²SCAN+rVV10 at 250 °C its product mostly falls back, so its rate of crossing is an upper limit on its decomposing by this path.", "Its top has no imaginary vibration among the atoms that were moved, so it's very flat, or needs more of the face to move.", "In C₅H₁₄NSi* → CH₂* + C₄H₁₂NSi* nothing was followed to the gas. Its products lie where the path ended, which may be far above their lowest places. So the molecule may decompose nearly as fast as it crosses that top."]}}, "notes_on_the_results": {"doubts": ["At 200 °C, with the inhibitor at 100 Pa and what it gives off at 0.1 Pa, this layer's free energy is about 0.3 eV a cell above that of the clean face, by r²SCAN+rVV10 and a lone molecule's thermal terms. So it would fill only with more of the inhibitor, or less of that gas.", "The program warned of the cell with 3 molecules (density in vacuum)."]}}, "SiOCH": {"form": "a layer of SiC₃H₉ from SiMe₃(NMe₂), held by Si–O bonds, in place of some of the face's H (SiMe₃(NMe₂) + H* → SiC₃H₉* + C₂H₇N)", "doubts": ["Some of these results are doubtful; see the notes after them."], "molecules_in_the_cell": 1, "molecules_per_nm2": 0.7, "height_Å": 3.1, "bonds_to_the_face": {"Si–O": {"for_each_molecule": 1.0, "mean_Å": 1.65}}, "share_of_the_face_hidden_from_above": 0.2, "widest_opening_from_above_Å": 10.4, "face's_protons_left_in_the_cell": {"O–H": 1}, "energy_of_adding_the_first_eV": {"r²SCAN+rVV10": -1.0, "rev-vdW-DF2": -0.94, "optB88-vdW": -1.09, "HSE06-D3(BJ)": -1.1, "ωB97M-V": -1.03, "spread": "0.16 eV (16%)"}, "loss_by_H₂": {"equation": "C₃H₉Si* + H₂ → C₃H₁₀Si + H*", "top_eV": {"r²SCAN+rVV10": 2.55, "rev-vdW-DF2": 2.48, "optB88-vdW": 2.53, "HSE06-D3(BJ)": 2.57, "ωB97M-V": 2.67, "spread": "0.19 eV (7%)"}, "reaction_energy_with_the_by_product_in_the_gas_eV": {"r²SCAN+rVV10": 1.37, "rev-vdW-DF2": 1.31, "optB88-vdW": 1.5, "HSE06-D3(BJ)": 1.38, "ωB97M-V": 1.38, "spread": "0.19 eV (14%)"}, "vibrations": "calculated", "log10_rate_per_molecule_per_second": {"r²SCAN+rVV10": [-27.3, -21.4, -17.4], "rev-vdW-DF2": [-26.5, -20.7, -16.8], "optB88-vdW": [-27.1, -21.2, -17.2], "HSE06-D3(BJ)": [-27.5, -21.5, -17.5], "ωB97M-V": [-28.8, -22.6, -18.4], "spread": [2.3, 1.9, 1.6]}}, "notes_on_the_results": {"doubts": ["The layer that we call full hides 20% of the face, not counting the face's own groups, and has an opening 10.4 Å wide. One more molecule can be added, and only our criterion on its energy stops the layer there."]}}}, "precursor_on_a_full_layer": {"Cu(100)": {"note": "These take the layer as given, though r²SCAN+rVV10 doesn't show it to stay at 150 or 250 or 350 °C.", "cell": "1.01 nm², with 106 atoms in the slab and its layer, 2×2 k-points and a cutoff of 510 eV", "doubts": ["Some of these results are doubtful; see the notes after them."], "not_searched": ["The clean face's reaction Ru(EtCp)₂ → Ru(EtCp)* + EtCp* wasn't searched here.", "The products of an attack at the N that anchors the inhibitor, with a ligand going to the face's Cu didn't keep their bonds as DFT relaxed them."], "whole_molecule": {"held_by": "no bond or hydrogen bond, going by distances", "shortest_distances_Å": {"its H to an inhibitor's H": 2.28}, "height_of_its_Ru_above_the_undisturbed_layer's_highest_heavy_atom_Å": 1.8, "bader_charge_of_the_bound_molecule_e": 0.0, "binding_energy_eV": {"r²SCAN+rVV10": -0.81, "rev-vdW-DF2": -0.73, "optB88-vdW": -1.05, "spread": "0.32 eV (40%)"}, "vibrations": "estimated", "desorption": {"log10_prefactor_per_second_at_250_C": 18.2, "log10_rate_constant_per_second": {"r²SCAN+rVV10": [10.0, 11.6, 12.6], "rev-vdW-DF2": [10.9, 12.3, "at once"], "optB88-vdW": [7.1, 9.2, 10.7], "spread": [3.8, 3.1, null]}}}, "fastest_reaction_by_r²SCAN+rVV10_at_250_C": {"equation": "Ru(EtCp)₂ → C₁₄H₁₇Ru* + H*, by C–H scission", "doubts": ["Some of these results are doubtful; see the notes after them."], "sort": "scission of one of its C–H bonds", "lengths_at_its_top_Å": {"C–H, parting": 1.82}, "barrier_eV": {"r²SCAN+rVV10": 1.98, "rev-vdW-DF2": 2.19, "optB88-vdW": 2.33, "spread": "0.35 eV (18%)"}, "top_eV": {"r²SCAN+rVV10": 1.17, "rev-vdW-DF2": 1.46, "optB88-vdW": 1.28, "spread": "0.29 eV (25%)"}, "reaction_energy_eV": {"r²SCAN+rVV10": 0.6, "rev-vdW-DF2": 1.01, "optB88-vdW": 0.84, "spread": "0.41 eV (68%)"}, "vibrations": "estimated", "log10_prefactor_per_second_at_250_C": 12.5, "notes_on_the_results": {"doubts": ["By r²SCAN+rVV10 at 250 °C its H could return within a second, so its rate holds only if that H is carried off."]}}, "log10_rate_of_the_fastest_reaction_per_site_per_second": {"r²SCAN+rVV10": [-14.5, -12.1, -10.4], "rev-vdW-DF2": [-17.9, -14.9, -12.8], "optB88-vdW": [-15.8, -13.1, -11.3], "spread": [3.4, 2.8, 2.4]}, "notes_on_the_results": {"doubts": ["The bound precursor comes within 2.8 Å of its periodic image, so its energy includes that contact."]}}, "SiOCH": {"cell": "1.45 nm², with 121 atoms in the slab and its layer, 1×1 k-points and a cutoff of 540 eV", "whole_molecule": {"held_by": "no bond or hydrogen bond, going by distances", "shortest_distances_Å": {"its C to the face's H": 2.61}, "height_of_its_Ru_above_the_undisturbed_layer's_highest_heavy_atom_Å": 0.3, "bader_charge_of_the_bound_molecule_e": 0.01, "binding_energy_eV": {"r²SCAN+rVV10": -0.72, "rev-vdW-DF2": -0.67, "optB88-vdW": -0.98, "HSE06-D3(BJ)": -0.82, "ωB97M-V": -0.82, "spread": "0.31 eV (43%)"}, "vibrations": "estimated", "desorption": {"log10_prefactor_per_second_at_250_C": 18.2, "log10_rate_constant_per_second": {"r²SCAN+rVV10": [10.9, 12.4, "at once"], "rev-vdW-DF2": [11.6, 12.9, "at once"], "optB88-vdW": [7.9, 9.9, 11.2], "HSE06-D3(BJ)": [9.7, 11.4, 12.5], "ωB97M-V": [9.7, 11.4, 12.5], "spread": [3.7, 3.0, null]}}}, "fastest_reaction_by_r²SCAN+rVV10_at_250_C": {"equation": "O–H* + Ru(EtCp)₂ → O–Ru(EtCp)* + EtCpH", "sort": "exchange of its EtCp with the face's O–H", "lengths_at_its_top_Å": {"O–H, parting": 1.26, "H–C, forming": 1.35, "Ru–O, forming": 2.14}, "barrier_eV": {"r²SCAN+rVV10": 2.51, "rev-vdW-DF2": 2.48, "optB88-vdW": 2.36, "HSE06-D3(BJ)": 2.73, "ωB97M-V": 2.84, "spread": "0.48 eV (19%)"}, "top_eV": {"r²SCAN+rVV10": 1.79, "rev-vdW-DF2": 1.81, "optB88-vdW": 1.38, "HSE06-D3(BJ)": 1.9, "ωB97M-V": 2.01, "spread": "0.63 eV (35%)"}, "reaction_energy_with_the_by_product_in_the_gas_eV": {"r²SCAN+rVV10": 2.46, "rev-vdW-DF2": 2.47, "optB88-vdW": 2.09, "HSE06-D3(BJ)": 2.47, "ωB97M-V": 2.47, "spread": "0.38 eV (15%)"}, "desorption_barrier_of_the_by_product_eV": {"r²SCAN+rVV10": 1.43, "rev-vdW-DF2": 1.43, "optB88-vdW": 1.5, "HSE06-D3(BJ)": 1.28, "ωB97M-V": 1.28, "spread": "0.22 eV (15%)"}, "vibrations": "estimated", "log10_prefactor_per_second_at_250_C": 12.8}, "log10_rate_of_the_fastest_reaction_per_site_per_second": {"r²SCAN+rVV10": [-24.7, -19.2, -15.8], "rev-vdW-DF2": [-24.7, -19.3, -16.0], "optB88-vdW": [-20.2, -15.6, -12.7], "HSE06-D3(BJ)": [-24.8, -19.7, -16.6], "ωB97M-V": [-25.2, -20.5, -17.4], "spread": [5.0, 4.9, 4.7]}}}, "precursor_on_a_layer_with_one_molecule_missing": {"Cu(100)": {"note": "These take the layer as given, though r²SCAN+rVV10 doesn't show it to stay at 150 or 250 or 350 °C.", "cell": "1.01 nm², with 85 atoms in the slab and its layer, 2×2 k-points and a cutoff of 510 eV", "doubts": ["Some of these results are doubtful; see the notes after them."], "not_searched": ["No further reaction was searched, since in the learned potential the precursor reacts freely with the face itself."], "whole_molecule": {"held_by": "no bond or hydrogen bond, going by distances", "shortest_distances_Å": {"its C to the face's Cu": 2.62}, "height_of_its_Ru_above_the_undisturbed_layer's_highest_heavy_atom_Å": -0.1, "bader_charge_of_the_bound_molecule_e": -0.06, "binding_energy_eV": {"r²SCAN+rVV10": -1.13, "rev-vdW-DF2": -0.88, "optB88-vdW": -1.19, "spread": "0.31 eV (27%)"}, "vibrations": "estimated", "desorption": {"log10_prefactor_per_second_at_250_C": 18.2, "log10_rate_constant_per_second": {"r²SCAN+rVV10": [6.1, 8.4, 10.0], "rev-vdW-DF2": [9.1, 10.9, 12.1], "optB88-vdW": [5.3, 7.8, 9.5], "spread": [3.8, 3.1, 2.6]}}}, "fastest_reaction_by_r²SCAN+rVV10_at_250_C": {"equation": "Ru(EtCp)₂ → C₁₄H₁₇Ru* + H*, by C–H scission", "doubts": ["Some of these results are doubtful; see the notes after them."], "sort": "scission of one of its C–H bonds", "lengths_at_its_top_Å": {"C–H, parting": 1.67}, "barrier_eV": {"r²SCAN+rVV10": 1.14, "rev-vdW-DF2": 1.25, "optB88-vdW": 1.3, "spread": "0.16 eV (14%)"}, "top_eV": {"r²SCAN+rVV10": 0.01, "rev-vdW-DF2": 0.38, "optB88-vdW": 0.1, "spread": "0.37 eV"}, "reaction_energy_eV": {"r²SCAN+rVV10": -0.83, "rev-vdW-DF2": -0.27, "optB88-vdW": -0.54, "spread": "0.56 eV (67%)"}, "vibrations": "estimated", "log10_prefactor_per_second_at_250_C": 12.4, "notes_on_the_results": {"doubts": ["By r²SCAN+rVV10 at 250 °C its H could return within a second, so its rate holds only if that H is carried off."]}}, "log10_rate_of_the_fastest_reaction_per_site_per_second": {"r²SCAN+rVV10": [-0.8, -1.0, -1.1], "rev-vdW-DF2": [-5.1, -4.5, -4.1], "optB88-vdW": [-1.9, -1.9, -1.9], "spread": [4.3, 3.5, 3.0]}, "notes_on_the_results": {"doubts": ["The bound precursor comes within 2.3 Å of its periodic image, so its energy includes that contact."]}}, "SiOCH": "The cell holds one molecule, so this is the clean surface."}, "comparison": {"about": "These are calculated steps on ideal slabs, and no forecast of whether or where a film grows, even where the methods agree. A rule that we built on such steps called 22 of 50 published cases of selective deposition rightly (44%), where always saying “no selectivity” gets 25. What follows comes from the same states as the rates above. The precursor's uptake is how often an empty site gains it for at least a second. Where the bound molecule stays that long, every collision is assumed to count, less any that a calculated saddle before that state turns back. Otherwise it's the collisions times the chance of its likeliest reaction that leaves its central atom there. It has a range where a product can fall back or carry that atom off, or where the whole molecule, if it ignored its neighbours, would fill most sites but leaves within a second, as the further step that uses that state up takes a second or no time. Where r²SCAN+rVV10 has a by-product leave within that second, its calculated exit is the further step, and gives no range. By our own criterion the inhibitor stays where a lone molecule takes the layer's form within 100 s at 100 Pa, and then can't return to the gas within a second. A form that loses an H to a metal, or an acidic one to a bare metallic nitride's N or a metal's adsorbed O (whose hop to the metal is assumed), stays instead unless it's over 0.2 eV uphill in free energy, with that H adsorbed or gone as H₂ at 0.1 Pa, and always where we lack the H's energy. The layer is then taken to be complete, unless heat removes one of its molecules, or takes one over the top of a scission on a metal (other than a β hydrogen's), within a second, which may only thin it, and the precursor then has no rate. Nor has it where a form that wouldn't last crosses such a top, or loses one of two fragments other than H, sooner than it returns to the gas. Otherwise, where no form stays the surface is taken to be clean, though a few molecules may still break there, and where only another form does, whose layer wasn't calculated, the precursor has no rate. A layer is full by our own cut-off on what a further molecule gains, and a missing molecule's site is as it was before the inhibitor came. Further bonds, cross-links and reactions of a molecule's leftover ligands are left out, and only a few sorts of loss were searched. A form that has given off a by-product is assumed not to return, though on a hydroxylated oxide it might, by taking a neighbouring OH's proton.", "the_inhibitor's_fate": {"Cu(100)": {"note": "These leave out a possible way of decomposing, which wasn't searched.", "r²SCAN+rVV10": ["may decompose", "thins or decomposes", "doesn't stay but may leave fragments"], "rev-vdW-DF2": ["doesn't stay", "doesn't stay", "doesn't stay"], "optB88-vdW": ["doesn't stay", "doesn't stay", "doesn't stay"]}, "SiOCH": {"note": "These leave out its decomposition, which has no calculated rate.", "r²SCAN+rVV10": ["stays", "stays", "stays"], "rev-vdW-DF2": ["stays", "stays", "stays"], "optB88-vdW": ["stays", "stays", "stays"], "HSE06-D3(BJ)": ["stays", "stays", "stays"], "ωB97M-V": ["stays", "stays", "stays"]}}, "log10_of_the_precursor's_uptake_on_Cu(100)_over_that_on_SiOCH": {"without the inhibitor": {"r²SCAN+rVV10": ["17.1 to 22.8", 16.3, 12.9], "rev-vdW-DF2": ["12.4 to 15.3", 11.5, 9.0], "optB88-vdW": ["9.6 to 13.3", 9.9, 7.6], "spread": [9.5, 6.4, 5.3]}}, "at_250_C": {"the inhibitor": "By r²SCAN+rVV10, on Cu(100) the inhibitor thins or decomposes, and on SiOCH it stays. On Cu(100) the layer's form lasts only if the H that it loses is carried off. On Cu(100) heat breaks up a better-held molecule of the layer in very roughly 10^-4 s (C₅H₁₄NSi* → CH₂* + C₄H₁₂NSi*, +0.9 eV), though its fragments may rejoin. What that leaves can differ from the calculated gap. On SiOCH one more molecule would still lower the free energy, by about 0.4 eV, so a real layer may be denser, and may block better. On SiOCH the layer that we call full hides only 20% of the face, not counting any groups of the face's own. On SiOCH no rate is given for the layer's loss by heat. By rev-vdW-DF2 and optB88-vdW, on Cu(100) it doesn't stay.", "without the inhibitor": "By r²SCAN+rVV10, on Cu(100) the precursor is taken up by reacting (Ru(EtCp)₂ → C₁₄H₁₇Ru* + H*, by C–H scission), at about 10^2 s⁻¹. On Cu(100) that holds only if the H that it loses doesn't return. On SiOCH the precursor is taken up by reacting (O–H* + Ru(EtCp)₂ → O–Ru(EtCp)* + EtCpH), at under 10^-10 s⁻¹. On SiOCH part of that reaction's way has no calculated top, so the rate may be too high. Its calculated uptake is at least tenfold faster on Cu(100) by all 3 methods."}}, "run_times": {"about": "Measured hours of all the calculations that this pair draws on, most of which other records share. A card is a GPU.", "programs": ["dft", "dft", "PET-MAD-S 1.6.0", "simple-dftd3 1.7"], "r²SCAN+rVV10": {"core_hours": 1510.78, "card_hours": 0.04}, "rev-vdW-DF2": {"core_hours": 95.87}, "optB88-vdW": {"core_hours": 113.82}, "HSE06-D3(BJ)": {"core_hours": 0.42, "card_hours": 0.15}, "ωB97M-V": {"core_hours": 1.03, "card_hours": 0.32}, "searches, and other runs": {"core_hours": 391.94, "card_hours": 0.17}}}